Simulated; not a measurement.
{"formula": "P2Se", "space_group": "P2_1/m", "property": "effective masses", "method": {"name": "r²SCAN+rVV10 without spin–orbit coupling or phonons, as the bare bands' conductivity masses, averaged over each edge's carriers at 300 K", "program": "The DFT code and BoltzTraP2 26.3.1"}, "notes": ["The layers lie in the ab plane.", "A carrier's mass is the harmonic mean over directions.", "The distance to the next band is the least at one k-point, among the states within 0.1 eV of the edge.", "Coordinates of k are in the reciprocal axes of the conventional cell."], "caution": "Some of these results are doubtful; see the notes after them.", "structure": {"cell": {"a": 5.281, "b": 3.391, "c": 7.474, "beta": 107.5}, "sites": [["P", "2e", -0.1186, 0.25, 0.367], ["P", "2e", 0.4683, 0.25, 0.3952], ["Se", "2e", 0.189, 0.25, 0.8541]], "relaxed_in": "r²SCAN+rVV10", "starting_structure": "a calculated one from the Alexandria database"}, "values": {"electron_mass_mₑ": 0.26, "electron_masses_by_direction_mₑ": {"along b": 0.13, "at 19° from [10−1]": 0.42, "at 2° from [101]": 0.6}, "electron_mass_within_layers_mₑ": 0.21, "electron_density_of_states_mass_mₑ": 0.79, "effective_density_of_conduction_states_at_300_K_per_cm3": 1.8e+19, "conduction_bottom_at": "near k = (0.43, 0.1, 0.19)", "distance_to_the_next_conduction_band_eV": 0.34, "hole_mass_mₑ": 0.39, "hole_masses_by_direction_mₑ": {"at 19° from the normal to the ab plane": 0.23, "along b": 0.49, "at 19° from a": 0.77}, "hole_mass_within_layers_mₑ": 0.54, "hole_density_of_states_mass_mₑ": 0.51, "effective_density_of_valence_states_at_300_K_per_cm3": 9e+18, "valence_top_at": "zone-boundary point k = (0.5, 0, −0.5)", "distance_to_the_next_valence_band_eV": 0.93}, "ground_state": {"method": "r²SCAN+rVV10", "program": "dft", "energy_above_hull_meV_per_atom": 38, "magnetic_order": "none"}, "notes_on_the_results": {"notes": ["The gap of these bands, 0.31 eV, is well under HSE06's with spin–orbit coupling, 0.64, so a light band's mass is probably too light.", "The remaining notes are on the crystal's structure and ground state.", "The crystal's relaxation moved far from the starting structure.", "In r²SCAN+rVV10, a gap as narrow as this crystal's is often half the real one, or less."], "on_the_method": {"known_error": "These bands' gap is far from HSE06's, which our tests don't cover, and a light band's mass can then be off by a factor of two or more."}}, "run_times": {"this_property": ["r²SCAN+rVV10 single point with band energies, 2 runs (6 atoms, 180 k-points): 7 s (bands at 1 k-point) and 13 s (bands at 121 k-points) on 4 vCPUs (AMD EPYC).", "r²SCAN+rVV10 single point with band energies, 4 runs (6 atoms, 180 k-points): from 6 s (bands at 320 k-points) to 7 s (bands at 252 k-points) on 16 vCPUs, summing to 26 s.", "BoltzTraP2, band interpolation and Boltzmann transport (6 atoms, 4 bands, 602 irreducible k-points): 6 s on 4 vCPUs (AMD EPYC).", "Together these used 8.7 vCPU-minutes."]}}